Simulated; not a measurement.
{"formula": "Cu2Sc2O5", "space_group": "Pna2_1", "property": "lattice thermal conductivity", "of": {"temperature_K": 600}, "method": {"name": "the phonons' Boltzmann equation with three-phonon, four-phonon and isotope scattering but none by spins, and wave-like tunnelling between branches, on forces from r²SCAN", "program": "The DFT code, phono3py 4.13 and FourPhonon 1.3, with our own scripts for the force constants", "known_error": "Our test against measurement left out runs that failed such a check."}, "notes": ["The forces are those of the antiferromagnetic state that was calculated, at 0 K. Heat that the spins carry is left out, and so is their scattering of phonons. That scattering would lower the lattice's part, above all where the spins are disordered. In our test at 300 K, MnF₂, MnO and MnTe, and NiO and Fe₂O₃ with a U, came out at 0.7 to 1.4 times their measured conductivities, but Cr₂O₃ at 3.4 times.", "An element's sites are numbered in the order in which the structure lists them.", "Wavevectors q are in the reciprocal axes of the conventional cell.", "The remaining notes are on the crystal's structure and ground state.", "r²SCAN can choose the wrong magnetic order, or give one to a crystal that really has none."], "caution": "Some of these results are doubtful; see the notes after them.", "structure": {"cell": {"a": 10.438, "b": 3.217, "c": 12.016}, "sites": [["Cu", "4a", 0.0095, 0.1559, 0], ["Cu", "4a", 0.2398, 0.3513, 0.1098], ["Sc", "4a", 0.0397, 0.2828, 0.7202], ["Sc", "4a", 0.2105, 0.2831, 0.3901], ["O", "4a", 0.0682, 0.2161, 0.1546], ["O", "4a", 0.0799, 0.7736, 0.3574], ["O", "4a", 0.1247, 0.2101, 0.5549], ["O", "4a", 0.1703, 0.7855, 0.7523], ["O", "4a", 0.1812, 0.2895, 0.9549]], "relaxed_in": "r²SCAN", "starting_structure": "a measured one from the Crystallography Open Database"}, "values": {"conductivity_W_per_m_K": null}, "ground_state": {"method": "r²SCAN", "program": "dft", "energy_above_hull_meV_per_atom": 40, "magnetic_order": "antiferromagnetic"}, "notes_on_the_results": {"notes": ["The conductivity isn't settled, since the mesh of phonons is too coarse for it.", "The solution itself came to 5.13 W/(m K), as a mean over directions. That and the figures below may be far off, and count as no values. The force constants were fitted to the forces in 70 randomly displaced supercells, with Born charges found by perturbation theory with PBEsol+U, on the crystal as relaxed in that, with a U of 7 eV on Cu.", "By direction, the solution came to 4.08 W/(m K) along a, 6.54 along b and 4.75 along c.", "The heat capacity is 3.46 MJ/(m³ K). In displacements as large as classical thermal motion's, the cubic forces are 25% of the harmonic ones. The strongest bonds set that figure, which says little of a loosely held atom. Over all the modes, most of which carry little heat, the phonons' widths are on average 3.3% of their frequencies. Four-phonon collisions make 8% of the scattering of those that carry the heat.", "Half of the heat is carried by phonons below 69 cm⁻¹, and nine tenths below 245, in a spectrum that reaches 666. Half is carried by free paths of over 31 nm, in modes that hold 0.52% of the heat capacity. Half is carried by phonons that are faster than 3.2 km/s, and half by those that live longer than 7.5 ps. These medians follow whichever modes still carry the heat, so more scattering can raise them.", "By frequency, in steps of 50 cm⁻¹ from zero, the shares of the heat are 27, 43, 10, 7, 4, 3 and 3%, with 4% above 350. By branch, counted from the lowest at each wavevector, the first 6 carry 23, 26, 7, 7, 6 and 1%, and the other 102 together 31%.", "These are the 8 modes with the largest shares of the heat on this mesh of 117 wavevectors, each with its number of equivalent wavevectors, its frequency, speed and lifetime, and their joint share: branch 2 at q = (0, 1/13, 0), ×2, 28 cm⁻¹, 3.5 km/s, 80 ps, 5.9%; branch 1 at q = (0, 0, 1/3), ×2, 33 cm⁻¹, 3.5 km/s, 59 ps, 5.8%; branch 2 at q = (1/3, 1/13, 1/3), ×8, 63 cm⁻¹, 3.5 km/s, 16 ps, 4.7%; branch 3 at q = (0, 1/13, 0), ×2, 53 cm⁻¹, 6.1 km/s, 16 ps, 3.6%; branch 2 at q = (1/3, 1/13, 0), ×4, 53 cm⁻¹, 3.8 km/s, 17 ps, 3.5%; branch 5 at q = (0, 1/13, 1/3), ×4, 83 cm⁻¹, 5.7 km/s, 7.2 ps, 3.0%; branch 4 at q = (0, 0, 1/3), ×2, 69 cm⁻¹, 6.6 km/s, 8.3 ps, 2.9%; branch 1 at q = (1/3, 0, 1/3), ×4, 45 cm⁻¹, 3.0 km/s, 19 ps, 2.5%. The modes nearest Γ also stand for the longer waves that the mesh misses, so their shares, and those of the lowest frequencies, depend on the mesh.", "It would be 8% higher without four-phonon scattering, the same with one isotope of each element, and the same by relaxation times, which treat every collision as resisting the flow. Tunnelling between modes gives 17% of it, or 0.85 W/(m K), which is left out of the shares of the heat above. Our own correction for the longest sound waves, which phono3py's mesh samples poorly, gives 15% of the conductivity. In grains of 100 nm, whose walls scatter every phonon, it is 3.85 W/(m K), or 75% as much. That includes 0.85 W/(m K) of tunnelling, which was calculated again with the walls' scattering added to the modes' widths. Of the heat in those grains, tunnelling aside, half is carried below 85 cm⁻¹ and nine tenths below 296, and the lowest three branches carry 44%. With tunnelling, the conductivity within such a grain is 3.34 W/(m K) along a, 4.91 along b and 3.30 along c. Tunnelling isn't calculated again for the mean values without four-phonon scattering and with one isotope of each element, but is held at 0.85 W/(m K).", "By the fitted force constants, the lowest optical mode at Γ is 85 cm⁻¹, moving the atoms mostly along b, with 68% of its kinetic energy on Cu (41% on Cu1 and 27% on Cu2), 19% on Sc (14% on Sc2) and 14% on O; and the lowest mode of the waves that double the cell, at q = (1/2, 0, 0), is 47 cm⁻¹, moving the atoms mostly along b, with 43% of its kinetic energy on Cu (22% on Cu1 and 22% on Cu2), 30% on Sc (15% on Sc1 and 15% on Sc2) and 26% on O. A mode can be low because its atoms are heavy, so these shares needn't show which atom is held most loosely.", "A separate calculation of its harmonic spectrum, by frozen waves, found no imaginary mode at its own wavevectors.", "The remaining notes are on the crystal's structure and ground state.", "Without a U, the gap in r²SCAN of a compound with moments on an open d shell can be several times too narrow."]}, "run_times": {"this_property": ["Drawing of randomly displaced supercells: 4 s on 4 vCPUs (AMD EPYC).", "r²SCAN single point, 74 runs (spin-polarised): from 44 s (108 atoms, 2×2×2 k-mesh) to 4.0 min (180 atoms, 2×2×2 k-mesh) on 16 vCPUs, summing to 2.3 h.", "PBEsol+U single point, 2 runs (36 atoms, 24 k-points, spin-polarised): 38 to 43 s each on 4 vCPUs (AMD EPYC).", "PBEsol+U single point (36 atoms, 108 k-points, spin-polarised): 39 s on 16 vCPUs (AMD EPYC).", "PBEsol+U search for the lowest filling of the orbitals (36 atoms, 6 k-points, spin-polarised, light settings): 40 s on 4 vCPUs (AMD EPYC).", "PBEsol+U relaxation (36 atoms, 24 k-points, spin-polarised, 5 steps): 31 s on 16 vCPUs (AMD EPYC).", "PBEsol+U single point with band energies, 3 runs (36 atoms, 108 k-points, spin-polarised): from 44 s (bands at 10 k-points) to 89 s (bands at 73 k-points) on 16 vCPUs (AMD EPYC), summing to 3.5 min.", "PBEsol+U DFPT permittivity and Born charges with their ground state (36 atoms, 40 k-points, further k-points of its own for the field's response, spin-polarised): 2.8 min on 16 vCPUs (AMD EPYC).", "phono3py and FourPhonon, phonon Boltzmann transport with three-phonon scattering and randomly sampled four-phonon processes, after a fit of force constants to given forces (36 atoms, 117 three-phonon q-points): 9.3 min on 16 vCPUs (AMD EPYC).", "Together these used 42 vCPU-hours."]}}